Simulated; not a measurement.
{"formula": "HgSnF6", "space_group": "R-3", "property": "Mössbauer parameters", "of": {"nucleus": "119Sn"}, "method": {"name": "r²SCAN", "program": "dft", "known_error": "In our tests its isomer shifts missed 27 measured ones by 0.12 mm/s on average, and its splittings were typically a quarter off, and too large for tin(II)."}, "notes": ["The parameters are for atoms at rest. Velocities are for the γ ray of 23.87 keV. The splitting has the sign of eQVzz, for the excited level's tabulated quadrupole moment Q of −132 mb (Stone, IAEA, INDC(NDS)-0833, 2021).", "The isomer shift is against CaSnO₃ or SnO₂, from the density at the nucleus by a straight line that is fitted to the measured shifts of 27 sites. How well it ranks similar crystals hasn't been tested.", "Spin–orbit coupling is left out, which can move the gradients at and beside Hg and Sn. In our tests it moved some heavy elements' by next to nothing, and Bi's in Bi₂Se₃ by over half.", "The remaining notes are on the crystal's structure and ground state.", "The gap of a halide in r²SCAN is typically 25 to 35% too narrow, by our tests.", "With spin–orbit coupling a gap in r²SCAN is usually too narrow, so it needn't be nearer the real one than the gap without."], "structure": {"cell": {"a": 5.256, "c": 15.248}, "sites": [["Hg", "3a", 0, 0, 0], ["Sn", "3b", 0, 0, 0.5], ["F", "18f", 0.0013, 0.3058, 0.4243]], "relaxed_in": "r²SCAN", "starting_structure": "a calculated one from the Materials Project"}, "values": {"sites": {"Sn": {"isomer_shift_mm_per_s": -0.28, "quadrupole_splitting_mm_per_s": 0.12, "Vzz_1e21_V_per_m2": -1.44, "asymmetry": 0, "Vzz_axis": "along c"}}}, "ground_state": {"method": "r²SCAN", "program": "dft", "energy_above_hull_meV_per_atom": 0, "magnetic_order": "none"}, "notes_on_the_results": {"notes": ["By Löwdin's projections, Sn's valence shell holds 0.71 s and 1.19 p electrons, of which the p orbital along the axis of Vzz holds 0.40 electrons, and the two across it 0.39 each on average. These counts move charge from anions to cations, so they compare only between sites with like neighbours, and to about 0.03 electron. In our tests an imbalance of under 0.2 electron followed the gradient poorly. In a few test crystals an s electron was worth about +3.6 mm/s of shift, and a p electron −0.4."]}, "run_times": {"this_property": ["r²SCAN single point with electric field gradients (8 atoms, 7×7×7 k-mesh): 7 s on 4 vCPUs (AMD EPYC).", "r²SCAN single point (8 atoms, 7×7×7 k-mesh): 13 s on 4 vCPUs (Intel Xeon).", "Together these used 80 vCPU-seconds."]}}